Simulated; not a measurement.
{"formula": "Mg5Pd2Ga5", "space_group": "C2/m", "property": "electric field gradients and quadrupole couplings", "method": {"name": "r²SCAN", "program": "our DFT code", "known_error": "In our tests on 74 crystals, 83 quadrupole couplings of various elements lay typically 10% from the measured ones, and within 25% four times in five, though small ones can be far off."}, "notes": ["The gradients are for atoms at rest. Vzz is the tensor's principal value of largest size. A coupling is the size of eQVzz/h, for the isotope's tabulated quadrupole moment Q (Stone, IAEA, INDC(NDS)-0833, 2021). A site's number counts its element's sites in the structure's order.", "The gradient at Pd is what is left of large parts that cancel. In our repeats of gradients over 0.3 × 10²¹ V/m² that passed our other checks, our DFT code's and VASP's sizes differed by over a quarter at 3 of 36 sites of Pd and 12 of 55 of Pt."], "caution": "Some of these results are doubtful; see the notes after them.", "values": {"sites": {"Mg1": {"Vzz_1e21_V_per_m2": 2.16, "asymmetry": 0.67, "isotope": "25Mg", "quadrupole_coupling_size_MHz": 10.4, "highest_NQR_line_MHz": 2.91}, "Mg2": {"Vzz_1e21_V_per_m2": -1.02, "asymmetry": 0.31, "isotope": "25Mg", "quadrupole_coupling_size_MHz": 4.92, "highest_NQR_line_MHz": 1.45}, "Mg3": {"Vzz_1e21_V_per_m2": -1.23, "asymmetry": 0.81, "isotope": "25Mg", "quadrupole_coupling_size_MHz": 5.92, "highest_NQR_line_MHz": 1.61}, "Pd": {"Vzz_1e21_V_per_m2": 3.11, "asymmetry": 0.17, "isotope": "105Pd", "quadrupole_coupling_size_MHz": 49.6, "highest_NQR_line_MHz": 14.8}, "Ga1": {"Vzz_1e21_V_per_m2": -7.62, "asymmetry": 0.19, "Vzz_axis": "towards a neighbouring Ga", "isotope": "69Ga", "quadrupole_coupling_size_MHz": 31.5, "highest_NQR_line_MHz": 15.9}, "Ga2": {"Vzz_1e21_V_per_m2": 12.8, "asymmetry": 0.44, "Vzz_axis": "at 89° to its shortest bond (to Ga)", "isotope": "69Ga", "quadrupole_coupling_size_MHz": 53.0, "highest_NQR_line_MHz": 27.3}, "Ga3": {"Vzz_1e21_V_per_m2": -4.78, "asymmetry": 0.51, "Vzz_axis": "towards a neighbouring Pd", "isotope": "69Ga", "quadrupole_coupling_size_MHz": 19.8, "highest_NQR_line_MHz": 10.3}}}, "structure": {"cell": {"a": 14.011, "b": 4.337, "c": 9.418, "beta": 130.91}, "sites": [["Mg", "2a", 0, 0, 0], ["Mg", "4i", 0.1237, 0, 0.8288], ["Mg", "4i", 0.1729, 0, 0.5229], ["Pd", "4i", 0.3547, 0, 0.9195], ["Ga", "2d", 0, 0.5, 0.5], ["Ga", "4i", 0.2656, 0, 0.2277], ["Ga", "4i", 0.4429, 0, 0.7352]], "relaxed_in": "r²SCAN", "starting_structure": "a calculated one from the Alexandria database"}, "ground_state": {"method": "r²SCAN", "program": "our DFT code", "energy_above_hull_meV_per_atom": 25, "magnetic_order": "none"}, "notes_on_the_results": {"notes": ["By Löwdin's projections, Ga1's p orbital along the axis of Vzz holds 0.87 electrons, and the two across it 0.89 each on average; Ga2's p orbital along the axis of Vzz holds 0.78 electrons, and the two across it 1.01 each on average; Ga3's p orbital along the axis of Vzz holds 1.05 electrons, and the two across it 0.97 each on average. These counts move charge from anions to cations, so they compare only between sites with like neighbours, and to about 0.03 electron. In our tests such counts followed large changes of a gradient, but not always those of about 10%.", "At Mg1, Mg2, Mg3 and Pd, a coarser mesh of k-points may change the gradient by up to a quarter, or by 0.04 × 10²¹ V/m² where it is small.", "Where the asymmetry is near 1, Vzz's sign and axis say little."]}, "run_times": {"this_property": ["Our DFT code, r²SCAN single point with electric field gradients, 2 runs (12 atoms): 13 s (432 k-points) and 22 s (882 k-points) on 16 vCPUs (AMD EPYC).", "Our DFT code, r²SCAN single point (12 atoms, 432 k-points): 24 s on 16 vCPUs (AMD EPYC).", "Together these used 16 vCPU-minutes."]}}